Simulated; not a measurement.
{"formula": "GaPO4", "space_group": "P3_121", "property": "band gap under pressure", "method": {"name": "r²SCAN, from cells of slightly less and more volume with the shape and atoms relaxed, at 0 K", "program": "dft", "known_error": "In our tests of r²SCAN on nine mostly stiff crystals without moments, the gap's dE/d ln V was on average 1.0 eV from the measured one and its dE/dP 7 meV per GPa, though a soft crystal's error per GPa can be many times that."}, "notes": ["The remaining notes are on the crystal's structure and ground state.", "The gap in r²SCAN is typically 20 to 30% too narrow, by our tests."], "structure": {"cell": {"a": 4.905, "c": 11.081}, "sites": [["Ga", "3a", 0.4562, 0, "1/3"], ["P", "3b", 0.4561, 0, "5/6"], ["O", "6c", 0.0887, 0.681, 0.2746], ["O", "6c", 0.1345, 0.726, 0.7951]], "relaxed_in": "r²SCAN", "starting_structure": "a measured one from the Crystallography Open Database"}, "values": {"gap_slope_with_pressure_meV_per_GPa": 60.0, "gap_slope_with_log_volume_eV": -2.45, "least_direct_gap_slope_with_log_volume_eV": -1.82, "hydrostatic_bulk_modulus_GPa": 40.8}, "ground_state": {"method": "r²SCAN", "program": "dft", "energy_above_hull_meV_per_atom": 0, "band_gap_eV": 5.41, "magnetic_order": "none"}, "notes_on_the_results": {"notes": ["With 2% less and more volume (steps of 0.02 in ln V), and the shape and atoms relaxed, the pressure changes by +0.85 and −0.78 GPa, which is a bulk modulus of 40.8 GPa. Each 1% of volume changes a by 0.40% and c by 0.20%.", "The r²SCAN gap changes by +49 meV when squeezed and by −49 meV when stretched, so dE/d ln V is −2.45 eV and dE/dP is 60.0 meV per GPa.", "The least direct gap changes by +37 meV when squeezed and by −36 meV when stretched, so its dE/d ln V is −1.82 eV and its dE/dP is 44.7 meV per GPa."]}, "run_times": {"this_property": ["r²SCAN relaxation in a fixed cell, 5 runs (18 atoms, 243 k-points): from 13 s (2 steps) to 54 s (7 steps) on 16 vCPUs, summing to 2.4 min.", "r²SCAN single point with band energies, 3 runs (18 atoms, 50 k-points): from 24 s to 31 s (both of those: bands at 33 k-points) on 4 vCPUs (Intel Xeon), summing to 83 s.", "Together these used 44 vCPU-minutes."]}}